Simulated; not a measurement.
{"formula": "TiW4Si10", "space_group": "I4/mmm", "property": "relaxed structure and formation energy", "method": {"name": "r²SCAN", "program": "our DFT code", "known_error": "On alloys and other crystals with few anions or none in our tests, it missed measured formation enthalpies by 0.05 eV per atom and volumes by 1.5% on average. Its competing phases and elements may have used any of our builds. Put on one zero, their energies agreed within 0.13 meV per atom in nine of ten, but about one magnetic run in fifty ended in another state."}, "notes": ["A learned potential took the relaxation's first steps, and DFT finished it. No distortion of lower symmetry was looked for, except any that an order of spins or orbitals brings, so the crystal may be unstable against one.", "The values with spin–orbit coupling rest on a further run, with no atom moved. All the others leave it out. In our tests on six compounds, our DFT code and VASP differed by 0.01 eV per atom on average in the coupling's effect on the formation energy.", "The hull is built from a list of measured and predicted phases of these elements, in the same method. Most of those were relaxed by a learned potential and then loosely by DFT, which in a few left the potential's cell as it was.", "In our tests the cohesive energies of 22 transition metals missed by 0.4 eV per atom on average, and a compound carries its elements' errors in proportion.", "The states at the Fermi level are averaged over about 0.1 eV.", "A label such as W1 counts that element's sites, in the structure's order.", "The formation energy is relative to ω-Ti (lower in r²SCAN than its usual form), bcc W and diamond Si.", "The TiSi₂ in the mixture lies 23 meV per atom below its usual form, which is in space group Fddd (COD 1532210).", "Our list of phases has no other structure of this formula, so none was compared."], "values": {"formation_energy_eV_per_atom": -0.328, "energy_above_hull_meV_per_atom": 30, "cohesive_energy_eV_per_atom": 5.88, "band_gap_eV": 0.0, "states_at_fermi_level_per_eV_per_atom": 0.17, "unenhanced_sommerfeld_coefficient_mJ_per_K2_per_mol_of_atoms": 0.4, "density_g_per_cm3": 8.72, "volume_Å3_per_atom": 13.51, "magnetic_order": "none", "formation_energy_with_spin_orbit_eV_per_atom": -0.31, "band_gap_with_spin_orbit_eV": 0.0, "states_at_fermi_level_with_spin_orbit_per_eV_per_atom": 0.17, "dimensions_of_bonding": 3, "is_polar": false, "nearest_neighbours_Å": {"Si–Si": 2.59, "W–Si": 2.6, "Ti–Si": 2.65}, "neighbours": {"Ti": "10 Si (8 at 2.65 and 2 at 2.67 Å) and 4 Ti at 3.20 Å", "W1 and W2": "10 Si at 2.60 to 2.64 Å and 4 W at 3.20 Å", "Si1": "5 Si (4 at 2.61 and 1 at 2.62 Å), 4 W at 2.63 Å and 1 Ti at 2.67 Å", "Si2, Si3 and Si4": "5 W at 2.60 to 2.63 Å and 5 Si at 2.59 to 2.63 Å", "Si5": "5 Si (4 at 2.61 and 1 at 2.73 Å), 1 W at 2.64 Å and 4 Ti at 2.65 Å"}, "lowest_mixture_of_other_formulas": [{"formula": "WSi2", "space_group": "I4/mmm", "share_of_atoms": 0.8, "formation_energy_eV_per_atom": -0.312, "structure_is_from": "the Materials Project"}, {"formula": "TiSi2", "space_group": "Cmcm", "share_of_atoms": 0.2, "formation_energy_eV_per_atom": -0.547, "structure_is_from": "the Materials Project"}], "energy_above_that_mixture_meV_per_atom": 30}, "structure": {"cell": {"a": 3.204, "c": 39.471}, "sites": [["Ti", "2a", 0, 0, 0], ["W", "4e", 0, 0, 0.2005], ["W", "4e", 0, 0, 0.3985], ["Si", "4e", 0, 0, 0.0675], ["Si", "4e", 0, 0, 0.1338], ["Si", "4e", 0, 0, 0.2668], ["Si", "4e", 0, 0, 0.3324], ["Si", "4e", 0, 0, 0.4654]], "relaxed_in": "r²SCAN", "before_relaxation": {"source": "a calculated one, made by putting other elements into a structure from the Materials Project or the Crystallography Open Database and relaxing it with the learned potential PET-OMat", "space_group": "I4/mmm", "cell": {"a": 3.225, "c": 39.75}, "sites": [["Ti", "2a", 0, 0, 0], ["W", "4e", 0, 0, 0.2005], ["W", "4e", 0, 0, 0.3983], ["Si", "4e", 0, 0, 0.0677], ["Si", "4e", 0, 0, 0.1338], ["Si", "4e", 0, 0, 0.2669], ["Si", "4e", 0, 0, 0.3325], ["Si", "4e", 0, 0, 0.4658]]}}, "notes_on_the_results": {"notes": ["No lower state came from starting with parallel or opposed spins."]}, "run_times": {"relaxation_and_ground_state": ["The learned potential PET-MAD, first guess at the structure, which DFT may not use (15 atoms): 13 s on 4 vCPUs (Intel Xeon).", "Our DFT code, r²SCAN single point, 8 runs (15 atoms): from 9 s (169 k-points, light settings) to 19 s (484 k-points) on 4 vCPUs (AMD EPYC), summing to 1.8 min.", "Our DFT code, r²SCAN single point, 3 runs (30 atoms, spin-polarised, light settings): from 18 s (128 k-points) to 28 s (196 k-points) on 16 vCPUs (AMD EPYC), summing to 67 s.", "Our DFT code, r²SCAN relaxation (15 atoms, 225 k-points, 5 steps): 11 s on 16 vCPUs (AMD EPYC).", "Our DFT code, r²SCAN single point with band energies (15 atoms, 225 k-points, bands at 126 k-points): 10 s on 16 vCPUs (AMD EPYC).", "Our DFT code, r²SCAN single point with density of states (15 atoms, 81 k-points, 648-point k-mesh for the density of states): 19 s on 4 vCPUs (AMD EPYC).", "Our DFT code, r²SCAN+SOC single point with density of states (15 atoms, 81 k-points, 648-point k-mesh for the density of states): 19 s on 16 vCPUs (AMD EPYC).", "Together these used 38 vCPU-minutes."]}}